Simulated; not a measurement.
{"formula": "Sc4AuZn3", "space_group": "P4/mmm", "property": "electric field gradients and quadrupole couplings", "method": {"name": "r²SCAN", "program": "dft", "known_error": "These runs use's own PAW data, which differ from the ground state's."}, "notes": ["The gradients are for atoms at rest. Vzz is the tensor's principal value of largest size. A coupling is the size of eQVzz/h, for the isotope's tabulated quadrupole moment Q (Stone, IAEA, INDC(NDS)-0833, 2021). A site's number counts its element's sites in the structure's order.", "Spin–orbit coupling is left out, which can move the gradients at and beside Au. In our tests it moved some heavy elements' by next to nothing, and Bi's in Bi₂Se₃ by over half."], "structure": {"cell": {"a": 3.355, "c": 13.274}, "sites": [["Sc", "2g", 0, 0, 0.1274], ["Sc", "2g", 0, 0, 0.3759], ["Au", "1c", 0.5, 0.5, 0], ["Zn", "1d", 0.5, 0.5, 0.5], ["Zn", "2h", 0.5, 0.5, 0.2544]], "relaxed_in": "r²SCAN", "starting_structure": "a calculated one from the Alexandria database"}, "values": {"sites": {"Sc1": {"Vzz_1e21_V_per_m2": 0.0}, "Sc2": {"Vzz_1e21_V_per_m2": 0.11, "asymmetry": 0.0, "isotope": "45Sc", "quadrupole_coupling_size_MHz": 0.568, "highest_NQR_line_MHz": 0.122}, "Au": {"Vzz_1e21_V_per_m2": -10.3, "asymmetry": 0.0, "Vzz_axis": "along c", "isotope": "197Au", "quadrupole_coupling_size_MHz": 136, "highest_NQR_line_MHz": 68.1}, "Zn1": {"Vzz_1e21_V_per_m2": -0.23, "asymmetry": 0.0, "isotope": "67Zn", "quadrupole_coupling_size_MHz": 0.692, "highest_NQR_line_MHz": 0.208}, "Zn2": {"Vzz_1e21_V_per_m2": 1.19, "asymmetry": 0.0, "isotope": "67Zn", "quadrupole_coupling_size_MHz": 3.5, "highest_NQR_line_MHz": 1.05}}}, "ground_state": {"method": "r²SCAN", "program": "dft", "energy_above_hull_meV_per_atom": 4, "magnetic_order": "none"}, "notes_on_the_results": {"notes": ["By Löwdin's projections in the DFT code, Au's d orbitals hold 9.59 electrons, and dxy + dx²−y² − (dxz + dyz)/2 − dz² is +0.01, with z along the axis of Vzz. These counts move charge from anions to cations, so they compare only between sites with like neighbours, and to about 0.03 electron. A positive imbalance makes Vzz more positive, but uneven p orbitals, which aren't counted, often outweigh it.", "At Sc1, Vzz is under 0.005 in size, and is counted as zero.", "The gradient at Au is less sure than the known error says. Those of linear gold(I) were 11 to 38% too small, and those of square-planar gold(III) up to 1.9 mm/s off, most of all where the measured one is near zero.", "At Sc2, Zn1 and Zn2, a coarser mesh of k-points may change the gradient by up to a quarter, or by 0.04 × 10²¹ V/m² where it is small."]}, "run_times": {"this_property": ["r²SCAN single point with electric field gradients (8 atoms, 2,592 k-points): 57 s on 4 vCPUs (Intel Xeon).", "r²SCAN single point with electric field gradients on a coarser k-mesh as a check (8 atoms, 1,350 k-points): 46 s on 4 vCPUs (Intel Xeon).", "r²SCAN single point (8 atoms, 576 k-points): 23 s on 4 vCPUs (AMD EPYC).", "Together these used 8.4 vCPU-minutes."]}}